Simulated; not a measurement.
{"formula": "TmOI", "space_group": "P4/nmm", "property": "point defect", "of": {"defect": "I vacancy"}, "method": {"name": "DD-RSH-CAM supercell at one k-point, with the atoms held where r²SCAN+rVV10 left them after a search in PBEsol, and corrected for its size", "program": "VASP 6.6.1, with our DFT code for the band gap and the permittivities, and pydefect 0.10.1 for the correction", "known_error": "Seven anion vacancies' levels were 0.2 eV from measured ones on average."}, "notes": ["Charges from +1 to −1 were calculated, in a supercell of 48 atoms whose images lie 10.9 Å apart. There, at one mean-value k-point, away from Γ, VASP relaxed five defect structures with PBEsol, and then, with r²SCAN+rVV10, the best at each charge that the defect held. A relaxation stops, often at its first step in the second functional, once it is predicted to gain under 4 meV more in the first or 8 meV in the second, and that gain is counted. One that runs out of steps may have up to 50 meV left. The size correction (after Kumagai and Oba) uses a static permittivity of 5.8 to 15.6 by axis.", "VASP then ran DD-RSH-CAM on three of the defect's structures and on the perfect cell, with the atoms held. Those are the states that were stable in r²SCAN or might become so, and the hybrid hasn't tested any other charge. The valence-band top is the perfect cell's highest level, moved by r²SCAN's step from its k-point to the true top, and the gap of 5.0 eV is DD-RSH-CAM's by our DFT code. These values leave out spin–orbit coupling, which narrows the ground state's gap by 0.22 eV. The 4f electrons of Tm are held in the core, so any band edge, level or trapping that they would bring is left out. DD-RSH-CAM's share of exact exchange falls from 100% at short range to 22% at long range, which is the inverse of the crystal's electronic permittivity, and is half way between at 0.4 Å.", "In our tests on nine oxides of Zn, Cd or main-group metals, DD-RSH-CAM's gap was always wider than the measured one, by 0.7 eV on average. So this gap may be too wide, and levels may lie nearer one edge or both than is given.", "The remaining notes are on the crystal's structure and ground state.", "Tm is calculated as trivalent, with its 4f electrons held in the core, so their moment and levels are left out. Its PAW file is pslibrary's, regenerated with an added f projector that was set by agreement with VASP.", "Tm's empty 4f level may really lie below the conduction band, and narrow the gap.", "The gap in r²SCAN+rVV10 is usually too narrow, unless a real 4f level lies inside it.", "With spin–orbit coupling a gap in r²SCAN+rVV10 is usually too narrow, so it needn't be nearer the real one than the gap without.", "The ground state's values with spin–orbit coupling are our DFT code's without it, plus the changes that VASP finds in r²SCAN, since our DFT code can't add it with our PAW files that hold 4f electrons in the core."], "caution": "The crystal's structure or ground state is in some doubt; see the notes after the results.", "structure": {"origin_choice": 2, "cell": {"a": 3.85, "c": 9.156}, "sites": [["Tm", "2c", 0.25, 0.25, 0.1155], ["O", "2a", 0.75, 0.25, 0], ["I", "2c", 0.25, 0.25, 0.6786]], "relaxed_in": "r²SCAN+rVV10", "starting_structure": "a measured one from the Crystallography Open Database"}, "values": {"host_band_gap_eV": 4.98, "stable_charges": [1, 0, -1], "transition_levels": [{"charges": "+1/0", "above_valence_band_eV": 3.86, "below_conduction_band_eV": 1.11}, {"charges": "0/-1", "above_valence_band_eV": 4.44, "below_conduction_band_eV": 0.54}]}, "ground_state": {"method": "r²SCAN+rVV10", "program": "our DFT code", "energy_above_hull_meV_per_atom": 0, "magnetic_order_without_4f_moments": "none"}, "notes_on_the_results": {"notes": ["As the Fermi level rises through the gap, the defect's charge goes from +1 to 0, then −1. (+1/0) lies 3.86 eV above the valence-band top and 1.11 eV below the conduction-band bottom. (0/−1) lies 4.44 eV above the valence-band top and 0.54 eV below the conduction-band bottom.", "Counting from the valence-band top, the study from r²SCAN+rVV10's energies, in HSE06's gap of 4.3 eV, has (+1/0) at 3.26 eV; (0/−1) at 3.90 eV. That puts (+1/0) 1.02 eV and (0/−1) 0.37 eV below HSE06's conduction-band bottom.", "At a charge of +1, its 5 nearest Tm (at first 3.31 to 4.00 Å away) move about 0.05 Å outwards, its 4 nearest O (at first 3.52 Å away) move about 0.05 Å inwards, and its 4 nearest I (at first 3.85 Å away) move about 0.3 Å inwards. At a charge of 0, with one unpaired electron and 68% of the atoms' spin on four Tm, its 5 nearest Tm (at first 3.31 to 4.00 Å away) move by under 0.05 Å on average, its 4 nearest O (at first 3.52 Å away) move about 0.05 Å outwards, and its 4 nearest I (at first 3.85 Å away) move about 0.2 Å inwards. At a charge of −1, its 5 nearest Tm (at first 3.31 to 4.00 Å away) move about 0.05 Å inwards, its 4 nearest O (at first 3.52 Å away) move about 0.1 Å outwards, and its 4 nearest I (at first 3.85 Å away) move about 0.15 Å inwards.", "The remaining notes are on the crystal's structure and ground state.", "Learned potentials relaxed some other structures of this formula and put them higher, and DFT didn't calculate them, so one may still be lower.", "The ground state's band edges weren't searched for again with spin–orbit coupling, so its gap with that may be too wide."]}, "run_times": {"this_property": ["Our DFT code, r²SCAN DFPT permittivity and Born charges with their ground state (6 atoms, 72 k-points, 480-point k-mesh for the field's response in a reduced basis, 1,536-point k-mesh for the sum of the electric susceptibility): 4.3 min on 4 vCPUs (AMD EPYC).", "Our DFT code, RPA@r²SCAN dielectric matrix at one q-point with its ground state (6 atoms, 4 k-points, 1,218 empty bands, 150 eV screening cutoff): 18 s on 16 vCPUs (Intel Xeon).", "Our DFT code, DD-RSH-CAM single point (6 atoms, 36 k-points): 13 s on 16 vCPUs (Intel Xeon).", "Our DFT code, DD-RSH-CAM's screened stand-in single point with band energies (6 atoms, 36 k-points, bands at 1 k-point): 17 s on 16 vCPUs (Intel Xeon).", "Our DFT code, r²SCAN single point, 2 runs (6 atoms): 8 s (294 k-points) and 10 s (72 k-points) on 4 vCPUs (Intel Xeon).", "Our DFT code, r²SCAN single point with band energies, 3 runs (6 atoms): from 6 s (72 k-points, bands at 13 k-points) to 8 s (72 k-points, bands at 65 k-points) on 4 vCPUs (Intel Xeon), summing to 20 s.", "Our DFT code, HSE06 single point with band energies (6 atoms, 36 k-points, bands at 1 k-point): 10 s on 16 vCPUs (AMD EPYC).", "Our DFT code, r²SCAN DFPT Γ-point phonons, permittivity and Born charges with their ground state (6 atoms, 72 k-points, 480-point k-mesh for the field's response in a reduced basis, 1,536-point k-mesh for the sum of the electric susceptibility): 11 min on 4 vCPUs (Intel Xeon).", "pydefect, finite-size charge corrections, 7 runs: 1 to 4 s each on 4 vCPUs, summing to 14 s.", "Its runs, timed or not, include those on the perfect crystal, and the semilocal search for the defect's structures."]}}